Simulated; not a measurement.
{"material": "amorphous SiO₂/largely crystalline HfO₂ with an oxide layer of 75% Mg and 25% Ta", "family": "dipole layers between amorphous silica and largely crystalline hafnia", "design": {"dopant": "Mg", "codopant": "Ta", "share": 25}, "added_cations_1e14_per_cm2": {"Mg": 5.44, "Ta": 1.81}, "method": "Learned potentials made this structure. NEP89 quenched the two films, and PET-MAD relaxed them, and then, with every mass set to 25 u, melted the middle of the stack at 5000 K, held it at 3200 K for 4.5 ps, cooled it to 1400 K in 9 ps and then to 100 K, and relaxed it. r²SCAN at 500 eV (PAW, Γ point, dipole correction) then relaxed it for up to 12 steps, towards 0.12 eV/Å. Atoms tagged 0 stayed where the potentials put them, and those tagged 2 moved as one body. The undoped stacks' and crystalline oxides' values were calculated beforehand in the DFT code, with the same PAW files. A threshold shift is the vacuum step of a blank, which is the same stack with a layer of HfO₂, less this stack's.", "check_against_measurements": "This method missed its check: for six elements, differences between mean shifts were 0.32 V off, where 0.25 was allowed and predicting no change gives 0.44. That supports a large change's direction, and not its size. The other quantities are unchecked.", "limits": "There is no silicon channel, gate metal or fixed charge, and the layer was put at the interface by hand. The potentials have no explicit long-range electrostatics. PET-MAD's energies favour large dipoles more than r²SCAN's do, so it probably exaggerates differences between layers. The slab's free faces can set its gap. The melt's height is fixed by an assumed volume for each oxide, which the added thickness mostly repeats.", "note": "This is one small glass. Its step scatters from glass to glass by 0.6 to 1.2 V, depending on the layer, so only the mean of many is a prediction. A state's shares are as the DFT code divides it among the atoms, and another division would give other shares.", "zero_of_the_shifts": "The blank only adds HfO₂ to HfO₂, which should shift nothing, yet its vacuum step lies 0.26 ± 0.05 V from that of the stack with no layer, for an unknown cause. So the zero of these shifts is unsure by about that much, and those from the blank were mostly more negative than the measured ones.", "threshold_shift_of_all_cells_V": {"mean": -0.267, "standard_error": 0.081, "cells": 128, "mean_from_the_stack_with_no_layer": -0.003}, "r2SCAN": {"vacuum_step_hafnia_less_silica_eV": -1.099, "slab_gap_eV": 3.838, "highest_filled_state_shares": {"O": 0.94, "Si": 0.01, "Hf": 0.03, "Ta": 0.0, "Mg": 0.01}, "lowest_empty_state_shares": {"O": 0.36, "Si": 0.01, "Hf": 0.14, "Ta": 0.49, "Mg": 0.01}, "threshold_shift_V": -0.677, "largest_force_left_eV_per_angstrom": 0.114, "dopants": {"Mg": {"effective_coordination_number": 3.89, "oxygen_bond_angstrom": 1.998, "share_of_its_oxygens_on_Si": 0.63, "share_of_its_oxygens_on_Hf": 0.53}, "Ta": {"effective_coordination_number": 4.92, "oxygen_bond_angstrom": 1.953, "share_of_its_oxygens_on_Si": 0.2, "share_of_its_oxygens_on_Hf": 0.7}}, "Si_O_Si_bridges": 40, "oxygens_on_one_Si": 16, "O_O_bonds": 0}, "structure_from_the_learned_potentials": {"cell_angstrom": [10.5, 10.5, 29.0], "elements": "O O Si O Si Si Si O O O O Si O O O O O O O Si O Si O Si O Si Si O O Si O Si O O O O O Si O O Si O Si Si O O Si O O O O Si Si O O O Si O Si O O O O O O O O Si O Si Si O O O O O Hf O O Hf Hf Hf O O Hf O O O O O Hf O O Hf Hf Hf Hf O O O O O Hf O Hf O O O Hf O O O O O O O Hf Hf Hf Hf Hf O Hf Hf O O O O O O Hf O O Hf O O O Hf O O Hf O O O Ta O Mg O O Mg O O O Mg O O Mg Mg O O O Mg Ta", "tags": "1010111001001001011010101001001001000011101110100000010011100111011000101121211111112112222112121211112112212112222211111121211111112111122111111111111111111111111", "positions_angstrom": [[3.504, 1.711, 10.203], [4.858, 1.587, 7.713], [5.089, 6.985, 9.578], [4.294, 5.002, 6.792], [4.519, 1.506, 14.308], [3.527, 0.566, 11.399], [0.846, 0.854, 12.738], [9.667, 4.363, 6.196], [8.791, 8.791, 8.339], [1.066, 2.423, 12.749], [9.619, 6.216, 7.859], [8.195, 3.984, 6.817], [4.835, 6.362, 13.454], [8.882, 0.385, 5.245], [7.023, 5.058, 6.461], [8.381, 2.491, 10.887], [2.601, 3.229, 5.98], [4.64, 10.086, 10.751], [6.118, 3.504, 10.05], [2.325, 1.642, 6.081], [10.305, 5.582, 11.95], [7.65, 1.052, 6.091], [1.95, 2.406, 17.571], [9.894, 7.629, 8.596], [6.082, 8.121, 10.178], [5.708, 5.776, 7.048], [1.197, 8.036, 6.32], [8.777, 6.395, 15.292], [0.794, 8.129, 7.917], [0.125, 5.529, 6.766], [4.227, 1.032, 12.772], [8.999, 10.402, 8.345], [2.305, 1.253, 7.684], [3.419, 8.259, 12.341], [0.942, 1.291, 5.338], [7.701, 0.554, 7.643], [5.988, 5.991, 8.636], [3.509, 1.893, 8.591], [7.332, 10.445, 11.13], [8.29, 7.28, 12.235], [3.719, 6.719, 12.278], [0.524, 9.231, 5.467], [6.039, 9.397, 11.225], [9.058, 7.927, 15.736], [2.314, 5.908, 12.565], [8.339, 3.732, 8.414], [0.773, 6.299, 13.017], [3.242, 3.494, 8.6], [4.696, 9.592, 7.157], [5.389, 7.23, 6.387], [7.774, 2.646, 6.038], [4.857, 0.524, 6.456], [4.173, 8.086, 7.064], [8.153, 5.15, 10.574], [3.883, 7.493, 8.558], [3.593, 0.827, 5.472], [7.679, 3.706, 9.95], [8.238, 4.191, 17.218], [9.063, 6.305, 11.206], [1.544, 5.079, 7.426], [6.196, 0.616, 5.557], [0.053, 8.266, 16.07], [1.966, 0.184, 11.71], [9.834, 7.335, 10.173], [0.556, 6.672, 5.699], [9.457, 0.428, 9.768], [4.366, 6.132, 10.82], [10.387, 0.167, 5.825], [2.803, 8.039, 6.204], [2.924, 4.26, 7.195], [8.644, 0.918, 11.057], [10.269, 0.291, 7.435], [5.016, 2.743, 20.414], [8.549, 0.991, 20.992], [6.079, 4.49, 21.932], [5.185, 2.914, 17.28], [1.804, 6.237, 22.908], [5.0, 6.252, 20.46], [9.969, 0.898, 17.085], [1.612, 6.102, 18.984], [3.7, 8.653, 17.114], [1.086, 1.294, 16.114], [3.649, 3.676, 12.572], [8.417, 8.068, 20.99], [9.489, 0.988, 22.686], [5.775, 7.961, 15.309], [0.695, 1.076, 19.815], [6.077, 0.99, 21.939], [8.275, 2.738, 23.033], [3.134, 7.988, 22.87], [6.967, 6.242, 21.313], [5.752, 2.52, 14.545], [8.327, 3.448, 14.815], [1.804, 9.734, 22.912], [4.08, 7.975, 21.079], [6.968, 2.739, 21.314], [1.281, 2.946, 19.372], [8.273, 6.232, 23.029], [0.725, 5.333, 14.324], [7.659, 6.309, 19.323], [10.219, 9.486, 18.98], [2.658, 8.081, 18.88], [9.491, 4.488, 22.673], [2.184, 10.064, 17.088], [2.225, 3.717, 13.835], [3.13, 0.986, 22.859], [0.052, 2.73, 21.97], [10.212, 6.832, 18.992], [6.967, 9.74, 21.317], [8.426, 4.416, 20.892], [2.536, 6.332, 20.967], [8.273, 9.734, 23.039], [0.052, 6.236, 21.973], [0.051, 9.734, 21.981], [6.077, 7.99, 21.94], [0.764, 4.483, 23.746], [4.039, 4.496, 20.962], [4.1, 0.97, 21.083], [5.596, 1.315, 18.301], [9.206, 4.887, 18.952], [9.837, 4.598, 15.732], [8.042, 8.434, 16.985], [9.489, 7.988, 22.682], [8.69, 8.146, 18.946], [3.132, 4.49, 22.858], [5.351, 9.775, 17.486], [0.592, 3.03, 15.321], [2.564, 9.714, 21.007], [0.406, 5.04, 17.432], [4.208, 6.694, 17.235], [6.676, 9.743, 15.942], [5.042, 9.695, 20.516], [0.764, 0.988, 23.755], [9.145, 0.951, 18.954], [7.025, 1.195, 16.627], [5.006, 0.051, 14.933], [2.969, 4.498, 18.992], [1.803, 2.735, 22.906], [0.763, 7.982, 23.753], [7.564, 9.879, 19.297], [1.673, 10.014, 19.092], [9.746, 2.896, 18.978], [7.176, 2.056, 19.276], [2.581, 2.737, 21.033], [6.912, 3.243, 15.957], [0.58, 4.73, 20.022], [6.949, 7.388, 13.666], [6.082, 8.914, 12.744], [9.731, 0.411, 12.268], [4.456, 8.914, 13.86], [6.058, 5.015, 15.711], [0.981, 0.148, 14.224], [3.172, 8.119, 15.249], [3.382, 3.659, 17.109], [3.281, 4.82, 15.434], [3.117, 2.074, 14.952], [1.36, 8.73, 14.776], [4.448, 3.825, 10.86], [8.287, 8.912, 14.588], [3.654, 0.831, 19.092], [0.473, 7.862, 13.233], [9.322, 8.885, 12.848], [4.627, 6.157, 15.468]]}, "structure_after_r2SCAN": {"cell_angstrom": [10.5, 10.5, 29.0], "elements": "O O Si O Si Si Si O O O O Si O O O O O O O Si O Si O Si O Si Si O O Si O Si O O O O O Si O O Si O Si Si O O Si O O O O Si Si O O O Si O Si O O O O O O O O Si O Si Si O O O O O Hf O O Hf Hf Hf O O Hf O O O O O Hf O O Hf Hf Hf Hf O O O O O Hf O Hf O O O Hf O O O O O O O Hf Hf Hf Hf Hf O Hf Hf O O O O O O Hf O O Hf O O O Hf O O Hf O O O Ta O Mg O O Mg O O O Mg O O Mg Mg O O O Mg Ta", "tags": "1010111001001001011010101001001001000011101110100000010011100111011000101121211111112112222112121211112112212112222211111121211111112111122111111111111111111111111", "positions_angstrom": [[3.507, 1.694, 10.192], [4.858, 1.587, 7.713], [5.088, 6.976, 9.571], [4.294, 5.002, 6.792], [4.524, 1.442, 14.268], [3.521, 0.522, 11.358], [0.86, 0.816, 12.684], [9.667, 4.363, 6.196], [8.791, 8.791, 8.339], [1.084, 2.382, 12.693], [9.619, 6.216, 7.859], [8.195, 3.984, 6.817], [4.826, 6.321, 13.404], [8.882, 0.385, 5.245], [7.023, 5.058, 6.461], [8.372, 2.483, 10.875], [2.601, 3.229, 5.98], [4.648, 10.065, 10.701], [6.106, 3.475, 10.005], [2.325, 1.642, 6.081], [10.291, 5.528, 11.909], [7.65, 1.052, 6.091], [1.961, 2.34, 17.504], [9.894, 7.629, 8.596], [6.09, 8.103, 10.16], [5.708, 5.776, 7.048], [1.197, 8.036, 6.32], [8.79, 6.334, 15.216], [0.794, 8.129, 7.917], [0.125, 5.529, 6.766], [4.207, 0.96, 12.74], [8.999, 10.402, 8.345], [2.305, 1.253, 7.684], [3.424, 8.227, 12.288], [0.942, 1.291, 5.338], [7.701, 0.554, 7.643], [5.988, 5.991, 8.636], [3.509, 1.893, 8.591], [7.34, 10.424, 11.099], [8.287, 7.256, 12.192], [3.712, 6.685, 12.235], [0.524, 9.231, 5.467], [6.044, 9.383, 11.196], [9.072, 7.864, 15.663], [2.309, 5.872, 12.494], [8.339, 3.732, 8.414], [0.774, 6.243, 12.964], [3.242, 3.494, 8.6], [4.696, 9.592, 7.157], [5.389, 7.23, 6.387], [7.774, 2.646, 6.038], [4.857, 0.524, 6.456], [4.173, 8.086, 7.064], [8.124, 5.137, 10.556], [3.883, 7.493, 8.558], [3.593, 0.827, 5.472], [7.665, 3.692, 9.936], [8.232, 4.103, 17.147], [9.058, 6.274, 11.177], [1.544, 5.079, 7.426], [6.196, 0.616, 5.557], [0.066, 8.207, 16.002], [1.956, 0.138, 11.638], [9.842, 7.317, 10.166], [0.556, 6.672, 5.699], [9.462, 0.434, 9.76], [4.364, 6.103, 10.787], [10.387, 0.167, 5.825], [2.803, 8.039, 6.204], [2.924, 4.26, 7.195], [8.643, 0.914, 11.046], [10.269, 0.291, 7.435], [5.024, 2.692, 20.338], [8.553, 0.93, 20.911], [6.085, 4.434, 21.847], [5.202, 2.82, 17.202], [1.81, 6.18, 22.824], [5.003, 6.195, 20.387], [9.976, 0.842, 17.002], [1.612, 6.041, 18.936], [3.714, 8.599, 17.04], [1.106, 1.232, 16.056], [3.65, 3.638, 12.531], [8.421, 8.013, 20.905], [9.495, 0.932, 22.601], [5.792, 7.905, 15.231], [0.713, 1.011, 19.738], [6.083, 0.934, 21.854], [8.281, 2.682, 22.948], [3.14, 7.932, 22.785], [6.973, 6.186, 21.228], [5.774, 2.438, 14.465], [8.348, 3.362, 14.736], [1.81, 9.678, 22.827], [4.088, 7.921, 21.001], [6.974, 2.683, 21.229], [1.285, 2.887, 19.3], [8.279, 6.176, 22.944], [0.737, 5.28, 14.27], [7.664, 6.249, 19.252], [10.224, 9.428, 18.911], [2.66, 8.02, 18.792], [9.497, 4.432, 22.589], [2.19, 10.012, 17.009], [2.243, 3.667, 13.798], [3.136, 0.93, 22.775], [0.058, 2.674, 21.885], [10.215, 6.768, 18.902], [6.973, 9.684, 21.232], [8.43, 4.352, 20.812], [2.536, 6.276, 20.887], [8.279, 9.678, 22.954], [0.058, 6.18, 21.888], [0.057, 9.678, 21.897], [6.083, 7.934, 21.856], [0.77, 4.427, 23.661], [4.048, 4.439, 20.886], [4.11, 0.922, 21.008], [5.616, 1.228, 18.229], [9.208, 4.819, 18.866], [9.843, 4.52, 15.654], [8.057, 8.358, 16.91], [9.495, 7.932, 22.597], [8.7, 8.088, 18.866], [3.138, 4.434, 22.773], [5.382, 9.692, 17.412], [0.601, 2.968, 15.257], [2.567, 9.648, 20.924], [0.378, 4.949, 17.368], [4.272, 6.655, 17.17], [6.7, 9.679, 15.866], [5.048, 9.639, 20.447], [0.77, 0.932, 23.67], [9.167, 0.892, 18.883], [7.052, 1.126, 16.547], [4.995, -0.011, 14.899], [2.973, 4.443, 18.908], [1.809, 2.679, 22.822], [0.769, 7.926, 23.669], [7.559, 9.819, 19.215], [1.682, 9.946, 19.014], [9.76, 2.831, 18.912], [7.186, 1.996, 19.199], [2.593, 2.686, 20.953], [6.934, 3.154, 15.882], [0.582, 4.668, 19.961], [6.955, 7.347, 13.61], [6.09, 8.9, 12.712], [9.736, 0.392, 12.241], [4.459, 8.858, 13.813], [6.085, 4.936, 15.628], [1.012, 0.097, 14.158], [3.177, 8.054, 15.191], [3.408, 3.586, 17.064], [3.294, 4.767, 15.393], [3.132, 2.027, 14.904], [1.372, 8.674, 14.711], [4.447, 3.811, 10.824], [8.313, 8.861, 14.521], [3.674, 0.769, 19.014], [0.473, 7.806, 13.173], [9.33, 8.852, 12.782], [4.656, 6.084, 15.418]]}, "run_times": ["melt and quench of 2 cells with the learned potential PET-MAD, 64 runs (163 atoms): 2,509 to 5,820 s each on 4 vCPUs (AMD EPYC, Intel Xeon).", "r²SCAN relaxation, 128 runs (163 atoms): 96 to 949 s each on 16 vCPUs (AMD EPYC, Intel Xeon).", "HSE06 single point, 4 runs (163 atoms): 372 to 1,101 s each on 16 vCPUs (AMD EPYC, Intel Xeon)."]}